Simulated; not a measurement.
{"series": "Crystals of M(C19H36N3)Cl2 (C19H36N3 is CC(C)N(C(=NC1CCCCC1)[N-]C1CCCCC1)C(C)C)", "what_changes": "the metal M, or the crystal's form", "about": "These values are gathered from the members' own records, and the series may have further members that aren't given here. A pair of members is compared in the methods that have both. The methods disagree on it if two put it in opposite orders, each by more than any stated margin, and it's otherwise too close to tell if one is within that margin. Signs are counted likewise. A percentage is null where the mean size is within the margin. Agreement between methods doesn't show that they're right.", "quantities": [{"quantity": "the static energy of sublimation, in kJ/mol", "methods_and_checks": ["Plane-wave PAW DFT in VASP 6.6.1, at 520 eV, without spin–orbit coupling. rev-vdW-DF2 relaxed the crystal, with its cell and in its starting symmetry unless a mode at Γ proved clearly unstable, and the free molecule. r²SCAN-D4, r²SCAN+rVV10 and, in all but the dearest crystals, PBE0-D4 are single points on those structures. The compound is taken to stay this crystal and to evaporate whole: melting, other crystal forms, the loss of a ligand and decomposition weren't calculated, so a value doesn't show that it can be sublimed. In a check against measurements, rev-vdW-DF2 met our marks for enthalpies and temperatures, but missed our mark for changes between like compounds. They're mostly halides, carbonyls, cyclopentadienyls and β-diketonates, with no amide or alkoxide. Some vibrations, single points and gases' shapes were redone after its first scores. On 69 measured crystals the enthalpy's mean error was 13% in rev-vdW-DF2, 13% in r²SCAN-D4, 19% in r²SCAN+rVV10 and 11% in PBE0-D4, with biases of +8%, +3%, +17% and +3%. Part of that is the measurements', as two of one compound differ by 13% on average, in the 39 that have several. In rev-vdW-DF2 the change between 92 like pairs was off by 14 kJ/mol (81% of its mean size), with the right sign in 40 of the 53 changes of 10 kJ/mol or more. On 29, the kelvins at which a measured pressure is reached were off by 8%, 12%, 8% and 12%, in that order of methods, and the pressures by a mean 1.0, 1.6, 1.0 and 1.7 powers of ten. For the 16 metal-organics, hypothetical packings included, log10 of the calculated pressure over the measured one averaged +1.2, +1.9, +0.1 and +2.4, and 9 M(acac)3's entropies of sublimation were 12 to 20% too high, which r²SCAN+rVV10's high enthalpies offset. Hypothetical packings were off by 24% in 25 enthalpies and 15% in 6 temperatures, in rev-vdW-DF2. The worst temperature, ZrBr4's, was off by -44%."], "members": [{"member": "Al(C19H36N3)Cl2 in C2/c, COD 7022186", "rev-vdW-DF2": 158.6, "r²SCAN-D4": 139.5, "r²SCAN+rVV10": 161.1, "PBE0-D4": 134.4}, {"member": "Ga(C19H36N3)Cl2 in C2/c, hypothetical, packed as its analogue in COD 7022186", "rev-vdW-DF2": 158.4, "r²SCAN-D4": 142.2, "r²SCAN+rVV10": 162.5, "PBE0-D4": 138.3}], "agreement": {"margin": 2.0, "all methods": {"on_each_member's_sign": {"agree": 2, "disagree": 0}, "on_each_pair's_order": {"agree": 0, "disagree": 0, "too_close_to_tell": 1}}, "r²SCAN-D4 against rev-vdW-DF2": {"on_each_member's_sign": {"agree": 2, "disagree": 0}, "on_each_pair's_order": {"agree": 0, "disagree": 0, "too_close_to_tell": 1}, "mean_difference": -17.7, "mean_absolute_difference_as_percent_of_the_mean_size": 11.1, "mean_absolute_difference_in_changes_between_members_as_percent_of_their_mean_size": null}, "r²SCAN+rVV10 against rev-vdW-DF2": {"on_each_member's_sign": {"agree": 2, "disagree": 0}, "on_each_pair's_order": {"agree": 0, "disagree": 0, "too_close_to_tell": 1}, "mean_difference": 3.3, "mean_absolute_difference_as_percent_of_the_mean_size": 2.1, "mean_absolute_difference_in_changes_between_members_as_percent_of_their_mean_size": null}, "PBE0-D4 against rev-vdW-DF2": {"on_each_member's_sign": {"agree": 2, "disagree": 0}, "on_each_pair's_order": {"agree": 0, "disagree": 0, "too_close_to_tell": 1}, "mean_difference": -22.1, "mean_absolute_difference_as_percent_of_the_mean_size": 14.0, "mean_absolute_difference_in_changes_between_members_as_percent_of_their_mean_size": null}}}]}